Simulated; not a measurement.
{"formula": "K3P6N11", "space_group": "P4_132", "property": "point defect", "of": {"defect": "S on N's site", "site": ["N", "12d", 0.125, 0.1976, 0.4476]}, "method": {"name": "r²SCAN supercell at one k-point, searched from several starting structures in PBEsol, corrected for its size, and set against HSE06's band edges", "program": "VASP 6.6.1, with our DFT code for the band edges and the permittivity, and pydefect 0.10.1 for the correction"}, "notes": ["Charges from +1 to −3 were calculated, in a supercell of 80 atoms whose images lie 10.4 Å apart. There, at one mean-value k-point, away from Γ, VASP relaxed 21 defect structures with PBEsol, and then, with r²SCAN, the best at each charge that the defect held. A relaxation stops, often at its first step in the second functional, once it is predicted to gain under 4 meV more in the first or 8 meV in the second, and that gain is counted. One that runs out of steps may have up to 50 meV left. The size correction (after Kumagai and Oba) uses a static permittivity of 8.5. Of three sites it is on the one that is lowest at a charge of +1, by 0.70 and 2.44 eV in PBEsol. Its other charges were started only there, and on another site its levels may differ.", "The remaining notes are on the crystal's structure and ground state.", "The gap in r²SCAN is typically 20 to 30% too narrow, by our tests."], "caution": "Some of these results are doubtful; see the notes after them.", "structure": {"cell": {"a": 10.409}, "sites": [["K", "4a", 0.375, 0.375, 0.375], ["K", "8c", 0.7506, 0.7506, 0.7506], ["P", "24e", 0.0334, 0.8221, 0.5516], ["N", "8c", 0.2037, 0.2037, 0.2037], ["N", "12d", 0.125, 0.1976, 0.4476], ["N", "24e", 0.0139, 0.3556, 0.2791]], "relaxed_in": "r²SCAN", "starting_structure": "a calculated one from the Materials Project"}, "values": {"host_band_gap_eV": 5.39, "stable_charges": [1, -1, -3], "transition_levels": [{"charges": "+1/-1", "above_valence_band_eV": 3.5, "below_conduction_band_eV": 1.9}, {"charges": "-1/-3", "above_valence_band_eV": 4.39, "below_conduction_band_eV": 1.0}], "formation_energy_with_fermi_level_at_valence_band_top_eV": {"+1": -0.16, "0": 3.51, "-1": 6.83, "-2": 11.4, "-3": 15.62}, "formation_energy_with_fermi_level_in_mid_gap_eV": 2.53, "growth_for_these_energies": {"chemical_potentials_from_elements_at_0_K_eV": {"S": -1.93, "N": -0.96}, "in_equilibrium_with": ["solid K₃P₇ (structure by analogy)", "solid K₂P₃ from the Materials Project", "solid K₂S from the Materials Project"]}, "capture_of_a_carrier": {"charge_before": -1, "captures": "hole", "zero_phonon_line_eV": 3.33, "relaxation_energy_eV": 1.66, "mean_phonon_energy_meV": 56, "huang_rhys_factor": null, "classical_barrier_to_nonradiative_capture_eV": 0.42, "emission_peak_if_radiative_eV": 1.66, "emission_width_at_300_K_eV": 0.81}}, "ground_state": {"method": "r²SCAN", "program": "our DFT code", "energy_above_hull_meV_per_atom": 0, "magnetic_order": "none"}, "notes_on_the_results": {"notes": ["Aligned by the mean electrostatic potential, HSE06's valence-band top lies 0.64 eV below r²SCAN's, and its conduction-band bottom 0.17 eV above r²SCAN's, whose gap is 4.58 eV with the supercell's settings. Unless it is said below, a deep level stays put while those edges move, so its depth changes by that edge's shift.", "The level (+1/−1) takes more than one electron at once (negative U), and there the charge 0 lies 0.17 eV higher. The level (−1/−3) takes more than one electron at once (negative U), and there the charge −2 lies 0.17 eV higher.", "At a charge of +1, it has 2 P at 2.11 Å, where N had 2 P at 1.63 Å, and lies 0.4 Å off the site. At a charge of −1, it has 2 P at 2.10 to 2.89 Å and 2 K at 2.83 to 3.04 Å, where N had 2 P at 1.63 Å, and lies 1.2 Å off the site. At a charge of −3, it has 1 P at 2.07 Å and 2 K at 2.83 to 2.88 Å, where N had 2 P at 1.63 Å (of which 1 P is now 3.22 Å away), and lies 1.9 Å off the site, and one K atom has moved 1.0 Å away from the defect's site.", "By these energies the crystal can't form from N₂ at 1000 K and 1 bar (−1.03 eV for N), so the growth that needs the least of that gas is taken, whether or not it is the best.", "At a charge of −1 the defect can capture a hole from the valence-band top, which frees 3.33 eV. The atoms then move, by 7.8 amu^½ Å in mass-weighted distance, and give 1.66 eV to phonons, so the emission peaks at 1.66 eV. Of that relaxation, 0.34 eV is the correction for the cell's size, mostly for the ions' polarisation beyond it. The motion and its forces are only those within the cell. By the forces that set off that motion, the phonons' mean energy is 56 meV, and so the Huang–Rhys factor is 30. That makes the band 0.72 eV wide at half its height in the cold, and 0.81 eV at 300 K. The two states' parabolas cross 0.42 eV up, which is the classical barrier to capture without light. Any error in HSE06's gap passes into these energies. This capture is at the level (0/−1), 3.33 eV above the valence-band top and 2.07 eV below the conduction-band bottom. That isn't among the levels above, since the state at a charge of 0 misses being stable by 0.17 eV where it comes nearest. In that state, with one unpaired electron and 66% of the atoms' spin on one P and one S, it has 2 P at 2.07 to 2.55 Å and 1 K at 2.98 Å, where N had 2 P at 1.63 Å, and lies 0.8 Å off the site. Stiff modes rule the phonons' mean energy, and far softer ones the atoms' motion, so that Huang–Rhys factor can't be trusted. The hole is taken from its band's edge, though by this method it first traps itself in this crystal, by 0.32 eV, which would lower the zero-phonon line by as much. In our tests in GaN, this method's emission peaks were 0.15 to 0.9 eV too low.", "With the Fermi level less than 0.16 eV above the valence-band top, or less than 0.19 eV below the conduction-band bottom, its energy is below zero, so it would form until it had pushed the Fermi level back.", "The size correction reaches 1.7 eV, so the energy at a charge of −3 is less sure. Only the nearest neighbours are listed, so longer bonds may be left out. HSE06 often makes so wide a gap too narrow, by a few tenths of an eV or, in the widest, by over 2 eV, so levels may lie further from one edge or both than is given, and one just inside the true gap may be missed. The edges' error also passes into the formation energies of charged states, and of those with a shallow or localised carrier."], "on_the_method": {"known_error": "Twenty donors' levels were 0.15 eV from measured ones on average, but the seven deeper than 0.1 eV were 0.4 off and the worst 1.4; formation energies were 0.5 eV off for Schottky and Frenkel pairs, nearly all in halides, and a like calculation of neutral oxygen vacancies was 0.8 eV off."}}, "run_times": {"this_property": ["Our DFT code, r²SCAN single point (80 atoms, 3×3×3 k-mesh): 14 s on 16 vCPUs (Intel Xeon).", "Our DFT code, HSE06 single point (80 atoms, 4 k-points): 1.7 min on 32 vCPUs (Intel Xeon).", "Our DFT code, r²SCAN single point with band energies (80 atoms, 3×3×3 k-mesh, bands at 4 k-points): 13 s on 16 vCPUs (AMD EPYC).", "Our DFT code, r²SCAN DFPT Γ-point phonons, permittivity and Born charges with their ground state (80 atoms, 3×3×3 k-mesh, further k-points of its own for the field's response): 4.7 min on 16 vCPUs (AMD EPYC).", "pydefect, finite-size charge corrections, 23 runs: 2 to 4 s each on 4 vCPUs, summing to 52 s.", "Its runs, timed or not, include those on the perfect crystal, and any on an element, but not those behind its hull of competing phases."]}}